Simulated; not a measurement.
{"formula": "Li3Mn4O8", "space_group": "C2/m", "property": "refractive index and optical absorption", "method": {"name": "r²SCAN+U by independent particles, moved to HSE06's gap, without excitons, local fields, phonons or spin–orbit coupling", "program": "dft", "known_error": "We have no test on magnets, and in our tests on 54 other crystals with direct gaps over 1.2 eV, it missed the refractive index measured below the gap by 3% on average."}, "notes": ["In a magnet one shift for all transitions is crude, and those within an ion's own shell, which colour many such crystals, are missing. Its magnetic order, with its orbitals, has less symmetry than the given structure, and so adds to any difference between polarisations. Domains, or warmth, would average that part out.", "The onsets share the error of HSE06's gap. In our tests on 44 magnetic insulators of 3d metals, HSE06 missed the measured gap, mostly an edge of absorption, by 0.7 eV on average, and was usually too wide.", "Coordinates of k are in the reciprocal axes of the conventional cell.", "The remaining notes are on the crystal's structure and ground state.", "In our tests on oxides, the gap in r²SCAN with a U missed measured ones by 0.5 eV on average, and was about as often too wide as too narrow.", "r²SCAN+U can choose the wrong magnetic order, or give one to a crystal that really has none."], "caution": "The crystal's structure or ground state is in some doubt; see the notes after the results.", "structure": {"cell": {"a": 10.43, "b": 5.653, "c": 5.833, "beta": 122.76}, "sites": [["Li", "2a", 0, 0, 0], ["Li", "4f", 0.25, 0.25, 0.5], ["Mn", "2c", 0, 0, 0.5], ["Mn", "2d", 0, 0.5, 0.5], ["Mn", "4e", 0.25, 0.25, 0], ["O", "4i", 0.2205, 0, 0.7414], ["O", "4i", 0.2438, 0, 0.2152], ["O", "8j", 0.0074, 0.2446, 0.2875]], "relaxed_in": "r²SCAN+U (U = 1.7 eV on Mn)", "starting_structure": "a calculated one from the Materials Project"}, "values": {"refractive_index_at_long_wavelengths": 2.13, "electronic_permittivity": 4.54, "refractive_index_at_589_nm": 2.22, "refractive_index_at_589_nm_by_polarisation": {"at 6° from a": 1.98, "at 28° from c": 2.22, "at 11° from b": 2.43}, "birefringence_at_long_wavelengths": 0.393, "birefringence_at_589_nm": 0.452, "abbe_number": 15, "onset_of_direct_absorption_at_1_per_μm_eV": 3.05, "onset_above_band_gap_eV": 0.41, "onset_of_direct_absorption_at_10_per_μm_eV": 4.47, "direct_absorption_at_589_nm_per_μm": 0, "efficiency_of_an_ideal_solar_cell_0.5_μm_thick_by_direct_absorption_percent": 3.5}, "ground_state": {"method": "r²SCAN+U", "program": "dft", "energy_above_hull_meV_per_atom": 36, "magnetic_order": "ferrimagnetic"}, "notes_on_the_results": {"notes": ["Every transition is moved up by 1.45 eV, which makes the least direct gap 2.98 eV, as in HSE06. The band gap in HSE06 is 2.64 eV, and without a phonon or the flip of a spin nothing is absorbed between the two.", "The transition across r²SCAN+U's least direct gap, at a point near k = (0.42, 0.41, −0.19), is weak: its Kane energy 2|p|²/m is 0.03 eV, as a mean over polarisations. The first transition at that point whose mean Kane energy is 1 eV or more lies 2.03 eV higher.", "Some polarisation reaches 1 per μm at 3.00 eV, and at 3.09 eV all of them do, a spread of 0.09 eV. The first polarisation lies at 43° from c and the last at 18° from a, 80° apart.", "Up to 10 eV, the mean ε₂, smoothed by 0.1 eV, has peaks of 1.1 at 3.3 eV, 6.0 at 5.5 eV and 6.4 at 7.4 eV.", "Sunlight (AM1.5G) offers 4.6 mA/cm² above the band gap of 2.64 eV, of which a film 500 nm thick on a mirror, with no reflection at its front, absorbs 1.6 by direct transitions. With only the radiative loss of a perfect absorber with that gap, a film's efficiency would be 3.5%.", "The remaining notes are on the crystal's structure and ground state.", "In its magnetic order, a distortion strains the crystal by up to 0.4%, which is averaged out in the structure that is given."]}, "run_times": {"this_property": ["HSE06 single point with band energies (15 atoms, 60 k-points, bands at 8 k-points, spin-polarised): 47 s on 16 vCPUs (Intel Xeon).", "r²SCAN+U single point with independent-particle optics (15 atoms, 294 k-points, 116 bands, k·p interpolation between the k-points, spin-polarised): 1.9 min on 16 vCPUs (Intel Xeon).", "r²SCAN+U single point with independent-particle optics (15 atoms, 294 k-points, 1 k-point for the optics, 40 empty bands, spin-polarised): 1.8 min on 16 vCPUs (Intel Xeon).", "Together these used 71 vCPU-minutes."]}}